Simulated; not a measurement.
{"compound": "NbOCl3", "formula": "Cl3NbO", "g_per_mol": 215.3, "ligands_with_charges_guessed_from_their_bond_lengths": {"O": "[O-2]", "Cl": "[Cl-]"}, "crystal": "The start is a measured structure (Stroebele and Meyer, 2002, Zeitschrift fuer Anorganische und Allgemeine Chemie 628 488; COD 1535257). As it's used here, it's in P-42_1m and is made of endless chains, with 4 Cl3NbO in a primitive cell.", "method": "Plane-wave PAW DFT in VASP 6.6.1, at 520 eV, without spin–orbit coupling. rev-vdW-DF2 relaxed the crystal, with its cell and in its starting symmetry unless a mode at Γ proved clearly unstable, and the free molecule. r²SCAN-D4, r²SCAN+rVV10 and, in all but the dearest crystals, PBE0-D4 are single points on those structures. The compound is taken to stay this crystal and to evaporate whole: melting, other crystal forms, the loss of a ligand and decomposition weren't calculated, so a value doesn't show that it can be sublimed. Each molecule is in a cube that keeps it over 9 Å from its images, with a dipole correction. The crystal's k-mesh is 4×2×2 for its energies, in a primitive cell of 3.9×10.9×10.9 Å. PBE0's exact exchange is cut off at 7 Å in both phases. No other size of molecule was tried in the vapour. Every method shares rev-vdW-DF2's harmonic vibrations. The crystal has no thermal expansion or disorder, which overstates the entropy of sublimation and the pressure. The gas is ideal, with one conformer and any mirror image. Above its melting point the real pressure is the liquid's, which is lower. The vibrations come from finite differences, of 0.015 Å in the gas and 0.015 Å in the crystal, in a cell of 120 atoms at one k-point, with Phonopy and no dipole–dipole correction. Imaginary modes count as real, and none as under 8 cm⁻¹.", "known_errors": ["In a check against measurements, rev-vdW-DF2 met our marks for enthalpies and temperatures, but missed our mark for changes between like compounds. They're mostly halides, carbonyls, cyclopentadienyls and β-diketonates, with no amide or alkoxide. Some vibrations, single points and gases' shapes were redone after its first scores.", "On 69 measured crystals the enthalpy's mean error was 13% in rev-vdW-DF2, 13% in r²SCAN-D4, 19% in r²SCAN+rVV10 and 11% in PBE0-D4, with biases of +8%, +3%, +17% and +3%. Part of that is the measurements', as two of one compound differ by 13% on average, in the 39 that have several. In rev-vdW-DF2 the change between 92 like pairs was off by 14 kJ/mol (81% of its mean size), with the right sign in 40 of the 53 changes of 10 kJ/mol or more.", "On 29, the kelvins at which a measured pressure is reached were off by 8%, 12%, 8% and 12%, in that order of methods, and the pressures by a mean 1.0, 1.6, 1.0 and 1.7 powers of ten. For the 16 metal-organics, hypothetical packings included, log10 of the calculated pressure over the measured one averaged +1.2, +1.9, +0.1 and +2.4, and 9 M(acac)3's entropies of sublimation were 12 to 20% too high, which r²SCAN+rVV10's high enthalpies offset.", "Hypothetical packings were off by 24% in 25 enthalpies and 15% in 6 temperatures, in rev-vdW-DF2. The worst temperature, ZrBr4's, was off by -44%.", "A second DFT program, our DFT code, repeated 44 early crystals' static energies on the same structures. It differed by a mean 1.5% in r²SCAN+rVV10, but was always lower in rev-vdW-DF2: by 4 to 7% for compounds with carbon, and by up to 18% for halides.", "In small crystals, 680 eV (six tested) or finer grids (five) moved the static energies by 0.6% at most. Another 3 Å on the least vacuum and the mesh's least repeat (eleven) moved them by up to 0.3%, or 2% in SbI3. A larger cell for the vibrations moved six crystals' entropies by up to 1.6%, and their lowest optical modes by up to 7%, but in 39 whose first cell had forces of over 0.04 eV/Å it moved the entropy by up to 6%, and in 17 of those a low mode by 10 to 58%. ", "For a random 30 early molecules of over 35 atoms, a longer search of the gas's shapes, from another seed, gained at most 0.6 kJ/mol (0.3% of the static energy). "], "spin": {"net_unpaired_electrons": "0", "about": "No other spin of the crystal's own molecule was calculated."}, "sublimation": [{"change": "NbOCl3, crystal → NbOCl3, gas", "static_energy_kJ_per_mol": {"rev-vdW-DF2": 120.8, "r²SCAN-D4": 115.5, "r²SCAN+rVV10": 132.0, "PBE0-D4": 113.5, "range": "18.5 kJ/mol, 15% of their mean size"}, "enthalpy_at_298_K_kJ_per_mol": {"rev-vdW-DF2": 116.6, "r²SCAN-D4": 111.3, "r²SCAN+rVV10": 127.8, "PBE0-D4": 109.3, "range": "18.5 kJ/mol, 16% of their mean size"}, "entropy_at_298_K_and_1_bar_J_per_mol_K": 202, "zero_point_change_kJ_per_mol": -2.9}, {"change": "2 NbOCl3, crystal → Nb2Cl6O2 (the dimer), gas", "static_energy_kJ_per_mol": {"rev-vdW-DF2": 187.0, "r²SCAN-D4": 172.5, "r²SCAN+rVV10": 198.1, "PBE0-D4": 175.4, "range": "25.6 kJ/mol, 14% of their mean size"}, "enthalpy_at_298_K_kJ_per_mol": {"rev-vdW-DF2": 183.1, "r²SCAN-D4": 168.6, "r²SCAN+rVV10": 194.2, "PBE0-D4": 171.5, "range": "25.6 kJ/mol, 14% of their mean size"}, "entropy_at_298_K_and_1_bar_J_per_mol_K": 257, "zero_point_change_kJ_per_mol": -2.8}], "vapour_pressure_over_the_crystal": {"°C": [25, 125, 175, 225], "log10_Pa": {"rev-vdW-DF2": [-4.9, 0.2, 1.9, 3.2], "r²SCAN-D4": [-3.9, 0.9, 2.5, 3.8], "r²SCAN+rVV10": [-6.8, -1.2, 0.6, 2.1], "PBE0-D4": [-3.6, 1.2, 2.8, 4.0], "range": [3.2, 2.4, 2.2, 1.9]}, "K_at_which_it_is_133_Pa_(1_Torr)": {"rev-vdW-DF2": 456, "r²SCAN-D4": 435, "r²SCAN+rVV10": 501, "PBE0-D4": 427, "range": "74 K, 16% of their mean size"}, "share_of_the_molecules_there": {"NbOCl3": {"rev-vdW-DF2": 1.0, "r²SCAN-D4": 1.0, "r²SCAN+rVV10": 1.0, "PBE0-D4": 1.0}, "Nb2Cl6O2 (the dimer)": {"rev-vdW-DF2": 1.7e-05, "r²SCAN-D4": 9e-05, "r²SCAN+rVV10": 8.3e-05, "PBE0-D4": 1.7e-05}}}, "parts_of_the_first_static_energy_kJ_per_mol": {"the_D4_term_of_r²SCAN-D4": 30.5, "the_D4_term_of_PBE0-D4": 67.2}, "in_rev-vdW-DF2": {"crystal": {"density_g_per_cm3": 3.092, "lowest_optical_modes_at_Γ_cm-1": "25 40 46 46 55 62 62 64 83 83 88 98", "space_group": "P-42_1m", "hall_symbol": "P -4 2ab", "cell_Å_and_degrees": [10.893, 10.893, 3.897, 90.0, 90.0, 90.0], "fractional_sites": "Nb 0.1272 0.3728 0.7049; Cl 0.1055 0.6055 0.7616; Cl 0.3354 0.3938 0.7541; O 0.1164 0.3836 0.2458"}, "gas": {"NbOCl3": {"search": "The learned potential OrbMol-v2 relaxed 24 shaken starts, with its groups turned and its ligands swung about the metal. DFT relaxed the shape that it has in the crystal's start, and the potential's lowest. They ended within 0.3 kJ/mol.", "net_unpaired_electrons": 0, "ligand_atoms_at_bonding_distance": "Nb has 3 Cl and 1 O", "dipole_D": 1.25, "symmetry_within_0.3_Å": {"symmetry_number": 3}, "lowest_modes_cm-1": "102 102 126 214 214 384 435 435 994", "structure_Å": "Nb -0.155 -0.105 -0.107; Cl -1.166 1.242 1.435; Cl 1.029 1.122 -1.626; Cl 1.166 -1.670 0.901; O -1.379 -0.929 -0.952"}, "Nb2Cl6O2 (the dimer)": {"search": "The learned potential OrbMol-v2 relaxed 56 shaken starts, with its groups turned and its ligands swung about the metal. DFT relaxed the shape that it has in the crystal's start, and the potential's lowest. The second ended lower, by 31.7 kJ/mol.", "net_unpaired_electrons": 0, "ligand_atoms_at_bonding_distance": "Nb has 3 Cl and 2 O; Nb has 4 Cl and 1 O", "dipole_D": 3.43, "symmetry_within_0.3_Å": {"symmetry_number": 1, "is_chiral": true}, "lowest_modes_cm-1": "24 26 65 71 92 103 121 129 133 150 168 201", "structure_Å": "Nb -0.748 -0.081 -1.673; Nb 0.713 0.306 1.430; Cl -1.300 -1.997 -2.835; Cl -2.799 0.967 -1.771; Cl 0.521 2.023 2.921; Cl 2.926 0.600 0.974; Cl 0.822 -1.590 -0.354; Cl -0.006 -1.337 2.840; O 0.283 0.785 -2.707; O -0.446 0.859 0.180"}}}, "doubts": ["Some of these results are doubtful; see the notes after them."], "notes_on_the_results": {"doubts": ["One k-point may be too few for the crystal's vibrations (its gap is 2.8 eV, and their cell has forces of up to 0.06 eV/Å), so the entropy and its lowest modes are less sure."]}, "run_times": ["rev-vdW-DF2 relaxation of a crystal and its cell in VASP (20 atoms): 187 s on 16 vCPUs (AMD EPYC).", "rev-vdW-DF2 force constants of a crystal by finite differences in VASP (120 atoms): 11,074 s on 16 vCPUs (AMD EPYC).", "phonons and free energies from the force constants, in Phonopy (20 atoms): 3 s on 4 vCPUs (Intel Xeon).", "single points on a crystal, up to r²SCAN+rVV10, in VASP (20 atoms): 105 s on 16 vCPUs (Intel Xeon).", "single points on a crystal, up to PBE0, in VASP (20 atoms): 1,234 s on 16 vCPUs (AMD EPYC).", "a search of a molecule's shapes, with the learned potential OrbMol-v2, 2 runs (5 to 10 atoms): 23 to 52 s each on 8 vCPUs (AMD EPYC).", "rev-vdW-DF2 relaxation of a molecule in VASP, 4 runs (5 to 10 atoms): 151 to 638 s each on 16 vCPUs (AMD EPYC).", "rev-vdW-DF2 force constants of a molecule by finite differences in VASP, 2 runs (5 to 10 atoms): 588 to 2,000 s each on 16 vCPUs (AMD EPYC, Intel Xeon).", "single points on a molecule, up to r²SCAN+rVV10, in VASP, 2 runs (5 to 10 atoms): 150 to 267 s each on 16 vCPUs (AMD EPYC).", "single points on a molecule, up to PBE0, in VASP, 2 runs (5 to 10 atoms): 118 to 175 s each on 16 vCPUs (AMD EPYC, Intel Xeon)."]}